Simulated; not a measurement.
{"formula": "C18H12N2O2", "space_group": "P-1", "property": "band gap", "method": {"name": "HSE06, without phonons or spin–orbit coupling, but for the values that name the coupling", "program": "dft", "known_error": ""}, "notes": ["Coordinates of k are in the reciprocal axes of the conventional cell."], "structure": {"cell": {"a": 3.71, "b": 6.35, "c": 13.458, "alpha": 87.02, "beta": 86.87, "gamma": 87.42}, "sites": [["C", "2i", 0.0104, 0.1613, 0.3902], ["C", "2i", 0.0371, 0.4077, 0.2409], ["C", "2i", 0.0815, 0.9833, 0.4517], ["C", "2i", 0.1121, 0.2079, 0.2866], ["C", "2i", 0.1388, 0.4478, 0.1414], ["C", "2i", 0.2606, 0.7773, 0.455], ["C", "2i", 0.2907, 0.0504, 0.2304], ["C", "2i", 0.3142, 0.2909, 0.0861], ["C", "2i", 0.3895, 0.0925, 0.131], ["H", "2i", 0.0813, 0.6031, 0.1069], ["H", "2i", 0.0984, 0.468, 0.7173], ["H", "2i", 0.3093, 0.5565, 0.5775], ["H", "2i", 0.3535, 0.8969, 0.2661], ["H", "2i", 0.3958, 0.3245, 0.0085], ["H", "2i", 0.4674, 0.0287, 0.9114], ["O", "2i", 0.4426, 0.6776, 0.3919], ["N", "2i", 0.1884, 0.6974, 0.5526]], "relaxed_in": "r²SCAN+rVV10", "starting_structure": "a measured one from the Crystallography Open Database"}, "values": {"band_gap_eV": 1.81, "gap_type": "direct", "valence_top_at": "zone-boundary point k = (0.5, 0, 0.5)", "conduction_bottom_at": "zone-boundary point k = (0.5, 0, 0.5)", "least_direct_gap_eV": 1.81, "band_gap_with_spin_orbit_eV": 1.81}, "measured": ["Measured on C18H12N2O2 (P-1): optical gap 2.1 eV (film, UV-Vis absorption onset)."], "ground_state": {"method": "r²SCAN+rVV10", "program": "dft", "energy_above_hull_meV_per_atom": 193, "band_gap_eV": 1.31, "magnetic_order": "none"}, "notes_on_the_results": {"notes": ["The conduction bands are as low at the zone-boundary point k = (0.5, 0, 0), to within 0.01 eV.", "Spin–orbit coupling doesn't change the gap in r²SCAN on this structure, and so is taken not to change HSE06's.", "The remaining notes are on the crystal's structure and ground state.", "Its volume ends 6% smaller than in the measured structure from which it began. The calculation leaves out thermal and zero-point expansion."]}, "run_times": {"this_property": ["HSE06 single point with band energies (34 atoms, 56 k-points, bands at 5 k-points): 30 s on 32 vCPUs (Intel Xeon).", "r²SCAN single point, 2 runs (34 atoms): 4 s (30 k-points) and 9 s (120 k-points) on 16 vCPUs (AMD EPYC).", "r²SCAN single point with band energies, 3 runs (34 atoms, 30 k-points): from 3 s (bands at 15 k-points) to 9 s (bands at 122 k-points) on 16 vCPUs, summing to 18 s.", "r²SCAN+SOC single point with band energies (34 atoms, 30 k-points, with a search for the band edges over many further k-points): 13 s on 16 vCPUs (Intel Xeon).", "Together these used 28 vCPU-minutes.", "Of these, the runs added for a study of the band edges with spin–orbit coupling (methods run: r²SCAN, r²SCAN+SOC) used 12 vCPU-minutes.", "A calculation may also rest on runs that weren't added for it."]}}